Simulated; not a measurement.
{"material": "amorphous SiO₂/largely crystalline HfO₂ with an oxide layer of 75% Nb and 25% Ta", "family": "dipole layers between amorphous silica and largely crystalline hafnia", "design": {"dopant": "Ta", "codopant": "Nb", "share": 75}, "added_cations_1e14_per_cm2": {"Nb": 5.44, "Ta": 1.81}, "method": "Learned potentials made this structure. NEP89 quenched the two films, and PET-MAD relaxed them, and then, with every mass set to 25 u, melted the middle of the stack at 5000 K, held it at 3200 K for 4.5 ps, cooled it to 1400 K in 9 ps and then to 100 K, and relaxed it. r²SCAN at 500 eV (PAW, Γ point, dipole correction) then relaxed it for up to 12 steps, towards 0.12 eV/Å. Atoms tagged 0 stayed where the potentials put them, and those tagged 2 moved as one body. The undoped stacks' and crystalline oxides' values were calculated beforehand in the DFT code, with the same PAW files. A threshold shift is the vacuum step of a blank, which is the same stack with a layer of HfO₂, less this stack's.", "check_against_measurements": "This method missed its check: for six elements, differences between mean shifts were 0.32 V off, where 0.25 was allowed and predicting no change gives 0.44. That supports a large change's direction, and not its size. The other quantities are unchecked. No measured shift was compared for Nb.", "limits": "There is no silicon channel, gate metal or fixed charge, and the layer was put at the interface by hand. The potentials have no explicit long-range electrostatics. PET-MAD's energies favour large dipoles more than r²SCAN's do, so it probably exaggerates differences between layers. The slab's free faces can set its gap. The melt's height is fixed by an assumed volume for each oxide, which the added thickness mostly repeats.", "note": "This is one small glass. Its step scatters from glass to glass by 0.6 to 1.2 V, depending on the layer, so only the mean of many is a prediction. A state's shares are as the DFT code divides it among the atoms, and another division would give other shares.", "zero_of_the_shifts": "The blank only adds HfO₂ to HfO₂, which should shift nothing, yet its vacuum step lies 0.26 ± 0.05 V from that of the stack with no layer, for an unknown cause. So the zero of these shifts is unsure by about that much, and those from the blank were mostly more negative than the measured ones.", "threshold_shift_of_all_cells_V": {"mean": -0.292, "standard_error": 0.065, "cells": 128, "mean_from_the_stack_with_no_layer": -0.027}, "r2SCAN": {"vacuum_step_hafnia_less_silica_eV": -0.93, "slab_gap_eV": 3.011, "highest_filled_state_shares": {"Si": 0.0, "O": 0.96, "Hf": 0.04, "Nb": 0.0, "Ta": 0.0}, "lowest_empty_state_shares": {"Si": 0.0, "O": 0.3, "Hf": 0.05, "Nb": 0.64, "Ta": 0.0}, "threshold_shift_V": -0.032, "largest_force_left_eV_per_angstrom": 0.113, "dopants": {"Nb": {"effective_coordination_number": 4.94, "oxygen_bond_angstrom": 1.941, "share_of_its_oxygens_on_Si": 0.04, "share_of_its_oxygens_on_Hf": 0.76}, "Ta": {"effective_coordination_number": 4.56, "oxygen_bond_angstrom": 1.9, "share_of_its_oxygens_on_Si": 0.11, "share_of_its_oxygens_on_Hf": 0.78}}, "Si_O_Si_bridges": 46, "oxygens_on_one_Si": 4, "O_O_bonds": 0}, "structure_from_the_learned_potentials": {"cell_angstrom": [10.5, 10.5, 30.0], "elements": "Si O Si O O Si Si O Si O O O O Si O Si O O O O Si O Si O O Si Si Si O O O O Si O O Si O O O Si O O O Si O Si O O O O O O O Si Si O O O O O O O Si Si Si O Si O O Si O O Hf Hf Hf Hf Hf O O O Hf Hf O Hf Hf O O O O O O Hf O O O O O O Hf Hf O Hf O O O O O O Hf O O O Hf O Hf O Hf Hf O O O O O Hf O Hf O O O O O Hf Hf O Hf Hf O O O O O O O O O Nb O Nb O O O Ta O O Nb O Nb O O Nb O O Nb O O Ta O O O O O O", "tags": "1111001010010000000001011110000101010010101000101011001100011111111100112221222221112211211212121111121211121212221211212212121212211221211121221111111111111111111111111111", "positions_angstrom": [[6.928, 4.749, 9.166], [5.16, 2.425, 11.874], [1.169, 0.965, 11.654], [1.162, 10.204, 12.653], [0.617, 8.298, 5.839], [5.634, 7.336, 8.519], [5.193, 4.043, 11.559], [6.863, 6.361, 8.969], [1.776, 7.517, 11.239], [8.092, 10.269, 7.915], [0.619, 5.64, 5.974], [5.133, 8.039, 9.902], [3.835, 1.949, 5.348], [0.667, 4.243, 6.804], [4.625, 6.351, 7.693], [8.202, 0.136, 6.32], [4.425, 3.103, 7.59], [7.179, 9.641, 5.508], [0.771, 4.534, 8.403], [8.822, 2.155, 8.549], [4.677, 1.736, 8.428], [5.525, 4.277, 9.944], [8.435, 2.931, 7.182], [3.003, 9.369, 9.329], [6.447, 4.763, 12.33], [2.59, 4.381, 13.256], [4.045, 1.424, 11.27], [1.352, 7.004, 6.434], [7.817, 1.752, 6.197], [5.42, 7.312, 5.347], [9.778, 3.491, 6.482], [0.82, 8.497, 10.334], [3.579, 0.453, 5.991], [8.016, 2.761, 12.308], [2.006, 3.444, 6.372], [4.018, 9.008, 10.55], [9.753, 10.49, 5.84], [1.272, 7.04, 8.068], [3.148, 8.235, 11.697], [5.799, 8.831, 5.913], [4.561, 10.376, 11.249], [2.869, 7.014, 5.886], [2.594, 1.685, 11.964], [7.788, 0.97, 8.963], [6.238, 1.427, 8.752], [0.658, 9.84, 6.336], [8.06, 4.387, 10.266], [2.009, 0.063, 5.782], [10.356, 5.755, 10.354], [0.725, 9.852, 7.945], [8.123, 0.695, 10.531], [8.319, 0.313, 13.098], [3.978, 0.544, 7.569], [3.627, 3.347, 6.194], [0.109, 5.534, 11.96], [1.135, 0.572, 10.102], [5.976, 8.555, 7.506], [4.214, 4.76, 5.595], [7.401, 4.099, 7.705], [1.167, 4.381, 12.422], [0.811, 6.949, 12.42], [3.806, 1.885, 9.752], [7.948, 4.316, 11.886], [1.036, 5.899, 9.232], [8.688, 1.369, 11.904], [3.796, 4.588, 12.162], [1.409, 9.666, 9.371], [9.137, 5.194, 12.556], [4.566, 9.791, 5.43], [4.319, 6.324, 6.09], [10.274, 1.734, 11.923], [2.265, 6.279, 10.248], [6.804, 4.412, 23.121], [9.391, 2.659, 24.22], [4.141, 9.661, 24.213], [2.976, 2.38, 16.117], [9.393, 9.658, 24.217], [8.244, 0.912, 24.645], [5.395, 6.16, 22.637], [2.673, 6.161, 22.832], [1.557, 4.412, 23.124], [4.658, 5.521, 20.754], [6.545, 1.854, 18.383], [10.001, 2.339, 20.429], [9.39, 6.157, 24.219], [5.435, 4.414, 24.596], [6.398, 4.53, 21.074], [8.277, 3.034, 20.08], [0.184, 7.914, 24.586], [4.071, 7.662, 20.716], [0.915, 2.917, 16.291], [1.557, 7.912, 23.116], [3.428, 9.451, 19.087], [8.243, 4.412, 24.648], [1.053, 3.618, 20.127], [0.184, 4.407, 24.594], [2.64, 4.988, 16.779], [1.546, 1.024, 20.834], [4.878, 9.611, 20.541], [1.256, 4.426, 18.274], [9.46, 0.428, 20.811], [6.806, 7.907, 23.118], [9.809, 8.774, 14.452], [2.67, 2.664, 22.836], [4.382, 0.722, 16.829], [5.192, 6.187, 16.112], [9.366, 8.636, 19.589], [0.146, 2.654, 22.638], [3.005, 2.597, 20.24], [7.925, 6.158, 22.826], [6.659, 8.216, 21.059], [5.391, 2.67, 22.636], [6.807, 0.912, 23.118], [2.67, 9.662, 22.824], [0.592, 9.818, 20.131], [5.433, 0.913, 24.585], [0.929, 9.93, 14.529], [7.903, 9.635, 20.518], [8.244, 7.904, 24.645], [9.898, 3.854, 18.056], [7.92, 2.663, 22.831], [2.994, 7.915, 24.643], [6.799, 0.771, 21.068], [4.141, 2.663, 24.222], [6.402, 9.769, 19.074], [1.555, 0.911, 23.118], [2.103, 8.419, 14.986], [2.994, 0.91, 24.644], [6.625, 4.835, 18.165], [0.143, 9.663, 22.632], [5.435, 7.912, 24.589], [6.676, 7.432, 16.03], [4.708, 4.778, 17.44], [2.993, 4.415, 24.653], [4.142, 6.162, 24.222], [6.305, 2.64, 20.264], [5.393, 9.657, 22.629], [2.591, 2.797, 18.235], [4.381, 1.138, 20.434], [3.171, 4.388, 21.247], [0.15, 6.157, 22.639], [10.208, 1.283, 18.514], [0.184, 0.907, 24.592], [7.917, 9.659, 22.836], [8.356, 3.018, 16.359], [8.236, 4.723, 17.355], [7.059, 8.495, 14.423], [2.728, 7.675, 19.222], [4.704, 3.666, 19.426], [4.429, 9.421, 14.496], [9.936, 0.594, 15.497], [8.32, 9.837, 14.688], [2.535, 5.747, 14.185], [0.95, 8.92, 18.292], [9.904, 7.704, 17.888], [1.251, 6.374, 18.804], [3.694, 9.438, 16.034], [5.521, 8.922, 16.858], [7.377, 0.362, 16.076], [2.109, 6.604, 15.799], [4.722, 3.236, 16.296], [7.996, 5.858, 15.951], [9.898, 2.032, 16.819], [8.516, 8.424, 16.848], [2.76, 3.15, 14.275], [6.118, 0.335, 17.45], [9.016, 6.197, 18.455], [2.284, 0.432, 15.688], [3.094, 7.723, 17.081], [1.552, 8.217, 20.813], [3.913, 6.084, 18.91], [0.352, 6.664, 16.325]]}, "structure_after_r2SCAN": {"cell_angstrom": [10.5, 10.5, 30.0], "elements": "Si O Si O O Si Si O Si O O O O Si O Si O O O O Si O Si O O Si Si Si O O O O Si O O Si O O O Si O O O Si O Si O O O O O O O Si Si O O O O O O O Si Si Si O Si O O Si O O Hf Hf Hf Hf Hf O O O Hf Hf O Hf Hf O O O O O O Hf O O O O O O Hf Hf O Hf O O O O O O Hf O O O Hf O Hf O Hf Hf O O O O O Hf O Hf O O O O O Hf Hf O Hf Hf O O O O O O O O O Nb O Nb O O O Ta O O Nb O Nb O O Nb O O Nb O O Ta O O O O O O", "tags": "1111001010010000000001011110000101010010101000101011001100011111111100112221222221112211211212121111121211121212221211212212121212211221211121221111111111111111111111111111", "positions_angstrom": [[6.942, 4.749, 9.171], [5.175, 2.421, 11.864], [1.185, 0.976, 11.646], [1.183, 10.234, 12.667], [0.617, 8.298, 5.839], [5.634, 7.336, 8.519], [5.22, 4.036, 11.552], [6.863, 6.361, 8.969], [1.781, 7.508, 11.237], [8.092, 10.269, 7.915], [0.619, 5.64, 5.974], [5.142, 8.034, 9.905], [3.835, 1.949, 5.348], [0.667, 4.243, 6.804], [4.625, 6.351, 7.693], [8.202, 0.136, 6.32], [4.425, 3.103, 7.59], [7.179, 9.641, 5.508], [0.771, 4.534, 8.403], [8.822, 2.155, 8.549], [4.677, 1.736, 8.428], [5.547, 4.27, 9.939], [8.435, 2.931, 7.182], [3.011, 9.334, 9.313], [6.477, 4.737, 12.326], [2.651, 4.374, 13.241], [4.049, 1.431, 11.265], [1.352, 7.004, 6.434], [7.817, 1.752, 6.197], [5.42, 7.312, 5.347], [9.778, 3.491, 6.482], [0.823, 8.495, 10.34], [3.579, 0.453, 5.991], [8.02, 2.722, 12.3], [2.006, 3.444, 6.372], [4.021, 8.999, 10.548], [9.753, 10.49, 5.84], [1.272, 7.04, 8.068], [3.147, 8.234, 11.695], [5.799, 8.831, 5.913], [4.55, 10.378, 11.235], [2.869, 7.014, 5.886], [2.602, 1.709, 11.956], [7.788, 0.97, 8.963], [6.238, 1.427, 8.752], [0.658, 9.84, 6.336], [8.078, 4.382, 10.264], [2.009, 0.063, 5.782], [10.379, 5.735, 10.362], [0.725, 9.852, 7.945], [8.124, 0.673, 10.526], [8.404, 0.265, 13.097], [3.978, 0.544, 7.569], [3.627, 3.347, 6.194], [0.141, 5.498, 11.967], [1.181, 0.563, 10.099], [5.976, 8.555, 7.506], [4.214, 4.76, 5.595], [7.401, 4.099, 7.705], [1.209, 4.354, 12.433], [0.83, 6.921, 12.417], [3.807, 1.891, 9.748], [7.973, 4.279, 11.884], [1.048, 5.893, 9.232], [8.708, 1.335, 11.899], [3.823, 4.605, 12.118], [1.421, 9.654, 9.367], [9.172, 5.139, 12.558], [4.566, 9.791, 5.43], [4.319, 6.324, 6.09], [10.283, 1.739, 11.871], [2.279, 6.279, 10.238], [6.854, 4.472, 23.068], [9.442, 2.719, 24.167], [4.192, 9.721, 24.159], [3.071, 2.369, 16.102], [9.444, 9.718, 24.164], [8.295, 0.972, 24.592], [5.445, 6.22, 22.584], [2.724, 6.221, 22.779], [1.608, 4.472, 23.071], [4.834, 5.567, 20.671], [6.61, 1.876, 18.324], [10.159, 2.456, 20.369], [9.441, 6.217, 24.166], [5.486, 4.474, 24.543], [6.572, 4.572, 21.023], [8.449, 3.161, 19.8], [0.235, 7.974, 24.533], [4.241, 7.68, 20.556], [1.007, 2.751, 16.051], [1.608, 7.972, 23.063], [3.599, 9.51, 18.977], [8.294, 4.472, 24.595], [1.236, 3.775, 20.289], [0.235, 4.467, 24.54], [2.658, 5.006, 16.742], [1.636, 1.132, 20.813], [5.02, 9.664, 20.469], [1.498, 4.631, 18.461], [9.554, 0.574, 20.759], [6.857, 7.967, 23.064], [9.937, 8.723, 14.423], [2.721, 2.724, 22.783], [4.512, 0.727, 16.756], [5.302, 6.202, 16.154], [9.515, 8.726, 19.603], [0.197, 2.714, 22.585], [3.169, 2.654, 20.287], [7.976, 6.218, 22.773], [6.77, 8.275, 21.009], [5.442, 2.73, 22.583], [6.858, 0.972, 23.065], [2.721, 9.722, 22.771], [0.696, 9.974, 20.009], [5.484, 0.973, 24.532], [1.032, 9.903, 14.545], [8.038, 9.706, 20.529], [8.295, 7.964, 24.592], [10.264, 3.92, 17.987], [7.97, 2.723, 22.778], [3.045, 7.975, 24.59], [6.898, 0.846, 21.009], [4.192, 2.723, 24.169], [6.574, 9.816, 19.044], [1.606, 0.971, 23.065], [2.279, 8.424, 14.927], [3.044, 0.97, 24.59], [6.665, 4.972, 18.252], [0.194, 9.723, 22.579], [5.485, 7.972, 24.536], [6.845, 7.38, 16.106], [4.769, 4.789, 17.44], [3.044, 4.475, 24.6], [4.193, 6.222, 24.169], [6.484, 2.708, 20.177], [5.444, 9.717, 22.576], [2.679, 2.887, 18.258], [4.462, 1.142, 20.411], [3.461, 4.422, 21.317], [0.2, 6.217, 22.586], [10.514, 1.311, 18.54], [0.235, 0.967, 24.539], [7.968, 9.719, 22.782], [8.501, 2.995, 16.562], [8.371, 4.686, 17.592], [7.21, 8.39, 14.476], [2.82, 7.774, 19.174], [4.841, 3.668, 19.408], [4.618, 9.423, 14.471], [10.024, 0.478, 15.579], [8.445, 9.776, 14.691], [2.582, 5.746, 14.151], [1.054, 9.022, 18.208], [10.039, 7.71, 17.948], [1.217, 6.588, 18.82], [3.842, 9.42, 15.982], [5.655, 8.91, 16.861], [7.488, 0.362, 16.029], [2.172, 6.62, 15.757], [4.799, 3.267, 16.306], [8.134, 5.739, 16.129], [10.072, 2.01, 16.823], [8.629, 8.392, 16.885], [2.917, 3.156, 14.252], [6.24, 0.337, 17.399], [9.155, 6.2, 18.586], [2.421, 0.407, 15.655], [3.194, 7.707, 17.06], [1.706, 8.385, 20.725], [3.682, 5.922, 18.936], [0.437, 6.762, 16.314]]}, "run_times": ["melt and quench of 2 cells with the learned potential PET-MAD, 64 runs (172 atoms): 2,526 to 6,703 s each on 4 vCPUs (AMD EPYC, Intel Xeon).", "r²SCAN relaxation, 128 runs (172 atoms): 105 to 1,336 s each on 16 vCPUs (AMD EPYC, Intel Xeon).", "HSE06 single point, 4 runs (172 atoms): 536 to 884 s each on 16 vCPUs (AMD EPYC)."]}